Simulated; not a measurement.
{"formula": "Sc2MnInC", "space_group": "P4/mmm", "property": "magnetic ordering temperature, exchange couplings and magnons", "method": {"name": "r²SCAN linear response, with a classical Monte Carlo", "program": "The DFT code and UppASD 6.0.2"}, "notes": ["The spins are turned slightly, with all the electrons free to relax, and the energy is mapped on E = −Σ J e·e over pairs of unit vectors, so a positive J favours parallel spins.", "The Curie–Weiss temperature is much rougher than an ordering temperature, and can have the wrong sign where couplings compete.", "A coupling's neighbours are the number of such pairs that an atom of its first site has, on average.", "The remaining notes are on the crystal's structure and ground state.", "r²SCAN can give a metal moments that are too large, or that the real one lacks, and can choose the wrong order."], "caution": "Some of these results are doubtful; see the notes after them.", "values": {"neel_temperature_K": 1010, "mean_field_temperature_K": 1400, "curie_weiss_temperature_K": -223, "model_keeps_the_order": true, "magnon_bandwidth_meV": 270, "fastest_magnon_speed_km_per_s": 83, "slowest_magnon_speed_km_per_s": 51, "mean_spins_with_what_they_induce_μB": {"Mn": 3.19}, "chief_couplings": [{"pair": "Mn–Mn", "distance_Å": 4.05, "neighbours": 2, "spins": "opposed", "J_meV": -81.2}, {"pair": "Mn–Mn", "distance_Å": 4.57, "neighbours": 4, "spins": "parallel", "J_meV": 30.6}, {"pair": "Mn–Mn", "distance_Å": 6.1, "neighbours": 8, "spins": "opposed", "J_meV": -7.4}, {"pair": "Mn–Mn", "distance_Å": 6.46, "neighbours": 4, "spins": "parallel", "J_meV": 9.1}, {"pair": "Mn–Mn", "distance_Å": 9.13, "neighbours": 4, "spins": "parallel", "J_meV": 3.0}, {"pair": "Mn–Mn", "distance_Å": 10.21, "neighbours": 8, "spins": "parallel", "J_meV": -2.2}]}, "structure": {"cell": {"a": 4.567, "c": 4.049}, "sites": [["Sc", "2e", 0, 0.5, 0.5], ["Mn", "1a", 0, 0, 0], ["In", "1c", 0.5, 0.5, 0], ["C", "1b", 0, 0, 0.5]], "relaxed_in": "r²SCAN", "starting_structure": "a calculated one from the Alexandria database"}, "ground_state": {"method": "r²SCAN", "program": "dft", "energy_above_hull_meV_per_atom": 0, "magnetic_order": "antiferromagnetic"}, "notes_on_the_results": {"notes": ["In this calculation it is a metal.", "All of one atom's couplings add up to: Mn +363 meV. In such a sum each counts as positive where it favours this order. The model fades them out between 12 and 24 Å, and each sum is of the faded ones, though the chief couplings are given whole. In the model, parallel spins lie 210 meV per spin above this order, with the structure held.", "In the model this order is stable against every small turn, so no spiral, canting or other order lies lower.", "The magnons are from linear spin-wave theory without anisotropy. The higher magnons would be broadened by the electrons' spin flips.", "The response is on a k-mesh of 512 points, with a smearing of 0.1 eV.", "A metal's distant couplings converge slowly. In our test on 142 metals of up to 16 atoms, by the force theorem, a k-mesh 1.5 times as fine, with the couplings faded out by 36 Å, changed the mean-field temperature by a median 1%. It changed those stiffnesses and magnon speeds that we would give as values by a median 3%, and one in ten by over 14%, and it reversed the order's stability against small turns in 9 of the metals."]}, "run_times": {"this_property": ["r²SCAN single point (10 atoms, 100 k-points, spin-polarised, light settings): 9 s on 4 vCPUs (AMD EPYC).", "r²SCAN single point with exchange couplings (10 atoms, 512 k-points, spin-polarised): 7.9 min on 4 vCPUs (Intel Xeon).", "UppASD, classical Heisenberg Monte Carlo temperature scan with the model's ground state and spin waves (2 spins and 674 couplings per cell, supercells of some thousands of spins): 5.8 min on 2 vCPUs (AMD EPYC).", "Together these used 44 vCPU-minutes."]}}